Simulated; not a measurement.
{"formula": "Mg2SnNb2O8", "space_group": "C2/c", "property": "spin–orbit splittings at the band edges", "method": {"name": "r²SCAN with spin–orbit coupling", "program": "dft", "known_error": "In our tests on 11 semiconductors with no atom heavier than tellurium, r²SCAN's split-off energies were typically 5% under the measured ones (in Carrier and Wei, arXiv:cond-mat/0403409), while its gaps are usually too narrow, and its spin splittings have had only one test against measurement (Sakano et al., arXiv:1205.3005)."}, "notes": ["The bands, and so the gap, were made self-consistent with spin–orbit coupling, with no atom moved.", "The crystal has an inversion, which with time reversal keeps every level twofold, so no band's spins are split.", "Coordinates of k are in the reciprocal axes of the conventional cell.", "The remaining notes are on the crystal's structure and ground state.", "The gap in r²SCAN is typically 20 to 30% too narrow, by our tests."], "values": {"r²SCAN_gap_without_the_coupling_eV": 2.63, "r²SCAN_gap_with_the_coupling_eV": 2.61, "valence_top_at": "near k = (1, 0.31, −0.01)", "conduction_bottom_at": "near k = (1, 0.44, −0.36)", "valence_spin_splitting_meV": 0, "valence_spin_splitting_coefficient_α_eV_Å": 0, "conduction_spin_splitting_meV": 0, "conduction_spin_splitting_coefficient_α_eV_Å": 0}, "structure": {"cell": {"a": 20.671, "b": 5.995, "c": 5.234, "beta": 91.21}, "sites": [["Mg", "8f", 0.2314, 0.1387, 0.2453], ["Sn", "4e", 0, 0.1991, 0.25], ["Nb", "8f", 0.1269, 0.3254, 0.7281], ["O", "8f", 0.0695, 0.1159, 0.6117], ["O", "8f", 0.0834, 0.4186, 0.032], ["O", "8f", 0.1926, 0.3889, 0.4504], ["O", "8f", 0.1957, 0.1456, 0.8825]], "relaxed_in": "r²SCAN", "starting_structure": "a calculated one from the Materials Project"}, "ground_state": {"method": "r²SCAN", "program": "dft", "energy_above_hull_meV_per_atom": 93, "magnetic_order": "none"}, "notes_on_the_results": {"notes": ["Without the coupling, neither edge is a threefold level that lies clear of the other bands, so no split-off energy is given."]}, "run_times": {"this_property": ["r²SCAN+SOC single point with band energies (26 atoms, 36 k-points, with a search for the band edges over many further k-points): 22 s on 16 vCPUs (AMD EPYC)."]}}